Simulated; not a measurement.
{"formula": "Sr14Sn3As12", "space_group": "R3", "property": "spontaneous polarisation and its reversal", "method": {"name": "r²SCAN+rVV10, by the Berry phase along a path from a relaxed non-polar structure, at 0 K", "program": "The DFT code, with our own scripts for that structure, the path, the branch and the barrier", "known_error": "In our tests on 22 ferroelectric phases, the polarisation at 0 K was typically 28% from the one measured at finite temperature and usually too high, by half or more in all five with barriers under 5 meV per atom. At worst it was 6.6 times the measured one in SrBi₂Ta₂O₉ and 3.5 times in Sn₂P₂S₆, or 1.9 and 2.3 times other published values, which we took up only after seeing those misses. No measurement tests the barrier or the field."}, "notes": ["The polarisation is the change from the reference, a non-polar structure halfway to the reversed crystal, on the one branch that the Berry phase follows over 7 points of a path from there to the crystal, which are interpolated and not relaxed. It is the charge that this route carries, and one that moves other atoms, or turns whole molecules, can give another size or the opposite sign.", "The reference was relaxed with its symmetry held, and is given with its own axes, origin and order of sites.", "The reference is the top of the path. Another route could be easier.", "The ideal field comes from the path's steepest slope of the energy against the polarisation, with the whole crystal turning over at once. Real crystals switch at far lower fields, by moving the walls between domains, if they don't break down first.", "References were sought only in the crystal's primitive cell. An antipolar order that needs a larger cell wasn't tried, and could lie far lower, even below the crystal.", "The values leave out spin–orbit coupling.", "The remaining notes are on the crystal's structure and ground state.", "The gap in r²SCAN+rVV10 is typically 20 to 30% too narrow, by our tests."], "structure": {"cell": {"a": 13.058, "c": 17.267}, "sites": [["Sr", "3a", 0, 0, 0], ["Sr", "3a", 0, 0, 0.2139], ["Sr", "9b", 0.0423, 0.4435, 0.8244], ["Sr", "9b", 0.046, 0.5951, 0.5825], ["Sr", "9b", 0.0476, 0.5972, 0.0881], ["Sr", "9b", 0.0721, 0.4771, 0.3423], ["Sn", "3a", 0, 0, 0.4011], ["Sn", "3a", 0, 0, 0.5653], ["Sn", "3a", 0, 0, 0.792], ["As", "9b", 0.1605, 0.7094, 0.768], ["As", "9b", 0.1671, 0.4629, 0.0086], ["As", "9b", 0.1694, 0.7205, 0.2627], ["As", "9b", 0.1705, 0.4564, 0.5278]], "relaxed_in": "r²SCAN+rVV10", "starting_structure": "a calculated one from the Materials Project"}, "values": {"spontaneous_polarisation_μC_per_cm2": 19.4, "switching_barrier_upper_bound_meV_per_atom": 73.3, "polar_well_depth_upper_bound_meV_per_atom": 73.3, "ideal_switching_field_upper_bound_MV_per_cm": 34.0, "its_components_along_the_axes_μC_per_cm2": {"c": -19.4}, "quanta_between_branches_μC_per_cm2": {"c": 32.5}, "shifts_along_the_polarisation_Å": {"Sr1": -0.15, "Sr2": -0.09, "Sr3": 0.34, "Sr4": 0.3, "Sr5": 0.21, "Sr6": 0.24, "Sn1": 0.25, "Sn2": 0.6, "Sn3": -0.12, "As1": -0.02, "As2": -0.01, "As3": 0.07, "As4": -0.04}, "reference_band_gap_eV": 0.91, "reference_energy_above_the_crystal_meV_per_atom": 73.3, "reference_structure": {"space_group": "R32", "cell": {"a": 13.396, "c": 16.807}, "sites": [["Sr", "6c", 0, 0, 0.3912], ["Sr", "9d", 0.5651, 0, 0], ["Sr", "9e", 0.5637, 0, 0.5], ["Sr", "18f", 0.0084, 0.4419, 0.7561], ["Sn", "3a", 0, 0, 0], ["Sn", "6c", 0, 0, 0.1849], ["As", "9d", 0.8063, 0, 0], ["As", "9e", 0.8039, 0, 0.5], ["As", "18f", 0.0061, 0.1875, 0.7413]]}}, "ground_state": {"method": "r²SCAN+rVV10", "program": "dft", "energy_above_hull_meV_per_atom": 0, "magnetic_order": "none"}, "notes_on_the_results": {"notes": ["The shifts of the crystal's sites run from the reference to the crystal, and are measured from the mean of the As atoms. The largest shift in any direction is 0.76 Å, of Sr.", "The path has a gap at every point that was calculated."]}, "run_times": {"this_property": ["r²SCAN+rVV10 relaxation, 2 runs (29 atoms, 3×3×3 k-mesh): 17 s (2 steps) and 39 s (7 steps) on 16 vCPUs (Intel Xeon).", "r²SCAN+rVV10 single point (29 atoms, 54 k-points): 17 s on 16 vCPUs (AMD EPYC).", "r²SCAN+rVV10 single point with band energies, 3 runs (29 atoms, 32 k-points): from 21 s (bands at 11 k-points) to 55 s (bands at 21 k-points) on 16 vCPUs, summing to 2.0 min.", "r²SCAN+rVV10 single point with Berry-phase polarisation, 7 runs (29 atoms, 3×3×3 k-mesh): 8 to 23 s each on 16 vCPUs, summing to 2.0 min.", "Together these used 83 vCPU-minutes."]}}